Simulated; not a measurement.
{"formula": "Ti4Nb2Mo", "space_group": "P-1", "property": "optical response and colour of a metal", "method": {"name": "r²SCAN", "program": "dft", "known_error": "In our tests on 21 metals, its reflectance near 633 nm missed the measured one by 4 percentage points in the median, but by 19 to 28 in copper, TiN and AuAl₂, and in an earlier test by 38 in VN."}, "notes": ["The spectrum is that of independent particles, without local fields or spin–orbit coupling. The free electrons' damping isn't calculated, but taken as 0.1 eV. The transitions between bands are smeared by 0.1 eV, and their lifetimes, which would smooth peaks and dips, are left out.", "A reflectance is a flat surface's at normal incidence, and the colour is that of its mirror reflection in daylight. They and ε are means over polarisations. The film is free-standing and has that mean ε, and the sunlight is AM1.5G. The sphere is far smaller than the wavelength, and a value for a range is a mean over photon energy. The dip is the lowest clear local minimum from 390 to 750 nm, and its place is only rough.", "The lowest plasmon is taken as the first energy at which ε₁ rises through zero with an ε₂ under 2, or under 5 if that zero is sharp. The strongest peak of energy loss can lie far higher. Over 8 eV ε₁ often grazes zero, so the plasmon can be many eV wide, and another zero could have counted. Its energy hasn't been tested against measurement."], "structure": {"cell": {"a": 2.859, "b": 6.949, "c": 6.999, "alpha": 116.02, "beta": 98.26, "gamma": 99.39}, "sites": [["Ti", "2i", 0.2108, 0.7243, 0.1397], ["Ti", "2i", 0.445, 0.5826, 0.7258], ["Nb", "2i", 0.0977, 0.8595, 0.5782], ["Mo", "1a", 0, 0, 0]], "relaxed_in": "r²SCAN", "starting_structure": "a calculated one from the Alexandria database"}, "values": {"unscreened_plasma_energy_of_free_electrons_eV": 3.87, "least_unscreened_plasma_energy_over_polarisations_eV": 3.27, "polarisation_of_plasmon_and_onset": "in the direction in which the crystal conducts best", "lowest_plasmon_eV": 10.33, "interband_onset_eV": null, "reflectance_percent": {"450 nm": 51, "550 nm": 56, "633 nm": 61, "650 nm": 62}, "permittivity_at_633_nm": {"ε1": -5.6, "ε2": 22}, "dip_in_reflectance": {"wavelength_nm": 450, "reflectance_percent": 51}, "interband_ε2": {"0.5 eV": 124, "0.75 eV": 78, "1 eV": 53, "1.25 eV": 39, "1.5 eV": 30, "2 eV": 21, "3 eV": 18, "5 eV": 11}, "plasmonic_quality_−ε1/ε2_at_633_nm": 0.26, "colour_CIELAB": {"L*": 80, "a*": 2, "b*": 5, "C*": 5}, "sunlight_absorbed_by_an_opaque_piece_percent": 35, "daylight_through_a_10_nm_film_percent": 22, "width_of_hyperbolic_range_eV": 0.0, "absorption_of_a_small_sphere_in_water_um2_per_um3": {"400 to 700 nm": 13, "700 to 1350 nm": 3.8}, "mean_interband_ε2_from_800_to_2500_nm": 60}, "ground_state": {"method": "r²SCAN", "program": "dft", "energy_above_hull_meV_per_atom": 44, "magnetic_order": "none"}, "notes_on_the_results": {"notes": ["The free electrons' plasma energy is 3.87 eV (4.2 at 15° from a, 4.0 at 25° from c and 3.3 nearly perpendicular to the ac plane). The plasmon is given for light polarised in the direction in which the crystal conducts best. That polarisation's ε₁ first rises through zero at 2.55 eV, but with an ε₂ of 16 that is too damped to count as a plasmon. The lowest zero that is sharp, or has little loss, is the plasmon at 10.33 eV.", "Up to 8 eV, the mean ε₂ of the transitions between bands has a local peak of 4.1 at 7.3 eV. For light polarised in the direction in which the crystal conducts best, the ε₂ of the transitions between bands is already over 1 at 0.3 eV, the lowest energy that is looked at, so no onset is given. A clear window, in which it stays under 1 just above the plasmon, is looked for only where the plasmon lies under 5 eV.", "At 633 nm, depending on the polarisation, the reflectance runs from 60 to 62%, a contrast of 2 points.", "The absorption of a small sphere of it in water has no strong, clear peak between 0.5 and 5 eV, but rises to 37 μm² per μm³ by 5 eV. The sphere's plasmon needs ε₁ near −3.5 and a small ε₂.", "From 2.48 eV to 2.87 eV, ε₁ is negative for one polarisation and positive for another, and that is the widest of several such stretches. But to count as hyperbolic it has to be larger in size than ε₂ in both, and no such range is 0.05 eV wide. Within that stretch it comes nearest at 2.58 eV, where ε is −0.81 + 17i at 42° from c and 0.90 + 19i at 37° from b."]}, "run_times": {"this_property": ["r²SCAN single point with independent-particle optics (7 atoms, 540 k-points, 117 bands, k·p interpolation between the k-points): 35 s on 16 vCPUs (AMD EPYC)."]}}